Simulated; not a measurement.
{"formula": "Rb3Mn2F7", "space_group": "I4/mmm", "property": "effective masses", "method": {"name": "r²SCAN+U without spin–orbit coupling or phonons, as the bare bands' conductivity masses, averaged over each edge's carriers at 300 K", "program": "The DFT code and BoltzTraP2 26.3.1"}, "notes": ["A carrier's mass is the harmonic mean over directions.", "The distance to the next band is the least at one k-point, among the states within 0.1 eV of the edge.", "The masses are averaged over magnetic domains.", "The moments are held in their order, which a real crystal may have lost at 300 K. Another order, even of nearly the same energy, can halve or double a heavy mass.", "Values are capped at 50 mₑ. A heavier mass is only rough, and the interpolation's noise can make it far too light.", "These masses can depend strongly on the U, and with the same U two codes differed by a quarter in one of our tests. Real carriers in such a crystal may hop as small polarons, which are left out.", "The remaining notes are on the crystal's structure and ground state.", "In our tests on five chlorides and bromides, the gap in r²SCAN with a U was up to 1.5 eV too narrow. We have tested no fluoride, whose gap may be several eV too narrow.", "r²SCAN+U can choose the wrong magnetic order, or give one to a crystal that really has none."], "caution": "Some of these results are doubtful; see the notes after them.", "structure": {"cell": {"a": 4.242, "c": 22.304}, "sites": [["Rb", "2a", 0, 0, 0], ["Rb", "4e", 0, 0, 0.1853], ["Mn", "4e", 0, 0, 0.4043], ["F", "2b", 0, 0, 0.5], ["F", "4e", 0, 0, 0.3101], ["F", "8g", 0, 0.5, 0.0947]], "relaxed_in": "r²SCAN+U (U = 1.7 eV on Mn)", "starting_structure": "a calculated one, made by putting other elements into a structure from the Materials Project or the Crystallography Open Database and relaxing it with the learned potential PET-OMat"}, "values": {"electron_mass_mₑ": 0.51, "electron_masses_by_direction_mₑ": {"in the ab plane": 0.49, "along c": 0.54}, "electron_density_of_states_mass_mₑ": 0.5, "effective_density_of_conduction_states_at_300_K_per_cm3": 8.9e+18, "distance_to_the_next_conduction_band_of_its_spin_eV": 1.35, "hole_mass_mₑ": 42, "hole_masses_by_direction_mₑ": {"in the ab plane": 28, "along c": "over 50"}, "hole_density_of_states_mass_mₑ": 29, "effective_density_of_valence_states_at_300_K_per_cm3": 3.9e+21, "distance_to_the_next_valence_band_of_its_spin_eV": 0.0}, "ground_state": {"method": "r²SCAN+U", "program": "dft", "energy_above_hull_meV_per_atom": 0, "magnetic_order": "antiferromagnetic"}, "notes_on_the_results": {"notes": ["Holes: 28.4 mₑ in the ab plane and 750 along c, with a harmonic mean of 41.8. Their density-of-states mass, with all bands and valleys, is 28.9 mₑ. At the edge's own wavevector, the next band of its spin lies 0.05 eV lower. Among the states within 0.1 eV of the edge, that vertical distance falls to zero.", "The magnetic cell is twice as large as the crystal's primitive cell. That folds the bands, so the next band can be the same one, brought from another wavevector."], "on_the_method": {"known_error": "We have no test on magnets or on bands as narrow as its holes', whose masses depend strongly on the functional and the U, and whose real carriers often hop as small polarons."}}, "run_times": {"this_property": ["r²SCAN+U single point with band energies, 7 runs (24 atoms, 100 k-points, spin-polarised): from 18 s (bands at 1 k-point) to 91 s (bands at 320 k-points) on 16 vCPUs (AMD EPYC), summing to 5.2 min.", "BoltzTraP2, band interpolation and Boltzmann transport (24 atoms, 10 bands, 265 irreducible k-points): 8 s on 4 vCPUs (AMD EPYC).", "Together these used 83 vCPU-minutes."]}}